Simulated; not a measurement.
{"formula": "ErCu(TeO3)2Br", "space_group": "P2_1/c", "property": "band gap", "method": {"name": "HSE06, without phonons or spin–orbit coupling", "program": "our DFT code", "known_error": "In our tests on nine magnetic oxides of copper, HSE06's gap was always wider than the measured one, by 1.4 eV on average."}, "notes": ["Whether the gap is direct is judged in the zone of the magnetic cell, which is twice as large as the crystal's primitive cell and folds its bands.", "Real 4f levels can lie within the gap, and absorb light below it.", "Excitations within a partly filled d shell can absorb light far below this gap.", "HSE06 with spin–orbit coupling isn't set up here for magnets.", "Spin–orbit coupling, which is left out, may change this gap.", "The remaining notes are on the crystal's structure and ground state.", "Er is calculated as trivalent, with its 4f electrons held in the core, so their moment and levels are left out. Its PAW file is pslibrary's, regenerated with an added f projector that was set by agreement with VASP.", "r²SCAN can choose the wrong magnetic order, or give one to a crystal that really has none."], "structure": {"cell": {"a": 5.376, "b": 14.864, "c": 9.295, "beta": 97.69}, "sites": [["Er", "4e", 0.2473, 0.088, 0.483], ["Cu", "4e", 0.2377, 0.2336, 0.2023], ["Te", "4e", 0.2521, 0.6411, 0.7703], ["Te", "4e", 0.2617, 0.5992, 0.2783], ["Br", "4e", 0.2436, 0.1006, 0.9599], ["O", "4e", 0.0052, 0.1707, 0.6177], ["O", "4e", 0.0173, 0.6851, 0.1977], ["O", "4e", 0.1219, 0.5216, 0.1304], ["O", "4e", 0.3813, 0.5388, 0.8741], ["O", "4e", 0.4736, 0.1469, 0.313], ["O", "4e", 0.4919, 0.2078, 0.6142]], "relaxed_in": "r²SCAN", "starting_structure": "a measured one from the Crystallography Open Database"}, "values": {"band_gap_eV": 3.47, "gap_type": "indirect, but nearly direct", "least_direct_gap_eV": 3.48, "band_gap_with_spin_orbit_eV": null, "sizes_of_the_largest_moments_within_atomic_spheres_μB": {"Cu": 0.75}}, "ground_state": {"method": "r²SCAN", "program": "our DFT code", "energy_above_hull_meV_per_atom": 0, "band_gap_eV": 1.82, "magnetic_order_without_4f_moments": "antiferromagnetic"}, "run_times": {"this_property": ["Our DFT code, HSE06 single point with band energies (88 atoms, 6 k-points, bands at 3 k-points, spin-polarised): 83 min on 32 vCPUs (Intel Xeon)."]}}